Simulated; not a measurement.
{"formula": "Sc2CrAgC", "space_group": "P4/mmm", "property": "Bader charges", "method": {"name": "r²SCAN, with Bader's analysis of the density", "program": "our DFT code", "known_error": "In our tests on over 100 crystals, our DFT code's and VASP's mean charges of an element differed by 0.01 e in the median, and by about 0.3 e at most, in perchlorates, where our DFT code's match a calculation with all the electrons."}, "notes": ["A Bader charge is not an oxidation state: in a salt it's usually smaller, and in an alloy it also counts how the atoms share the space.", "Our own script averages the atoms' charges, and gives any maximum of the density on a bond between two like atoms of a non-metal or metalloid to those atoms.", "Electrons between the atoms, as in an electride, count as an atom's unless the density has a maximum there.", "The remaining notes are on the crystal's structure and ground state.", "r²SCAN puts the magnetic metals Cr, Fe and Co too low in energy beside many of their compounds, so one that has been made can seem unstable, most of all where that element is among its competing phases.", "r²SCAN can give a metal moments that are too large, or that the real one lacks, and can choose the wrong order."], "structure": {"cell": {"a": 4.606, "c": 3.867}, "sites": [["Sc", "2e", 0, 0.5, 0.5], ["Cr", "1a", 0, 0, 0], ["Ag", "1c", 0.5, 0.5, 0], ["C", "1b", 0, 0, 0.5]], "relaxed_in": "r²SCAN", "starting_structure": "a calculated one from the Alexandria database"}, "values": {"mean_charges_e": {"Sc": 1.62, "Cr": 0.51, "Ag": -1.63, "C": -2.11}, "mean_basin_volumes_Å3": {"Sc": 11.2, "Cr": 15.3, "Ag": 29.4, "C": 15.0}}, "ground_state": {"method": "r²SCAN", "program": "our DFT code", "energy_above_hull_meV_per_atom": 58, "magnetic_order": "ferromagnetic"}, "run_times": {"this_property": ["Our DFT code, r²SCAN single point with Bader charges (5 atoms, 1,024 k-points, spin-polarised): 49 s on 4 vCPUs (Intel Xeon)."]}}